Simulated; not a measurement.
{"formula": "La2S3", "space_group": "Pnma", "property": "point defect", "of": {"defect": "Zr on La's site", "site": ["La", "4c", 0.2645, 0.25, 0.9558]}, "method": {"name": "r²SCAN+rVV10 supercell at one k-point, searched from several starting structures in PBEsol, corrected for its size, and set against HSE06's band edges", "program": "VASP 6.6.1, with our DFT code for the band edges and the permittivity, and pydefect 0.10.1 for the correction"}, "notes": ["Charges from +1 to −1 were calculated, in a supercell of 80 atoms whose images lie 11.2 Å apart. There, at one mean-value k-point, away from Γ, VASP relaxed eleven defect structures with PBEsol, and then, with r²SCAN+rVV10, the best at each charge that the defect held. A relaxation stops, often at its first step in the second functional, once it is predicted to gain under 4 meV more in the first or 8 meV in the second, and that gain is counted. One that runs out of steps may have up to 50 meV left. The size correction (after Kumagai and Oba) uses a static permittivity of 18 to 20 by axis. Of two sites it is on the one that is lowest at a charge of +1, by 0.86 eV in PBEsol. Its other charges were started only there, and on another site its levels may differ.", "Only the nearest neighbours are listed, so longer bonds may be left out.", "The remaining notes are on the crystal's structure and ground state.", "The gap in r²SCAN+rVV10 is typically 20 to 30% too narrow, by our tests."], "caution": "The crystal's structure or ground state is in some doubt; see the notes after the results.", "values": {"host_band_gap_eV": 1.73, "stable_charges": [1, 0], "transition_levels": [{"charges": "+1/0", "above_valence_band_eV": 1.71, "below_conduction_band_eV": 0.02, "kind": "shallow donor"}], "formation_energy_with_fermi_level_at_valence_band_top_eV": {"+1": -1.19, "0": 0.52}, "formation_energy_with_fermi_level_in_mid_gap_eV": -0.33, "growth_for_these_energies": {"favours_the_defect": "most", "chemical_potentials_from_elements_at_0_K_eV": {"Zr": -1.67, "La": -3.13}, "in_equilibrium_with": ["solid ZrS (structure by analogy)", "solid La₂ZrS₅ from the Materials Project"]}}, "structure": {"cell": {"a": 7.587, "b": 4.15, "c": 15.844}, "sites": [["La", "4c", 0.145, 0.25, 0.2045], ["La", "4c", 0.2645, 0.25, 0.9558], ["S", "4c", 0.0103, 0.25, 0.3903], ["S", "4c", 0.1462, 0.25, 0.7802], ["S", "4c", 0.3714, 0.25, 0.567]], "relaxed_in": "r²SCAN+rVV10", "starting_structure": "a measured one from the Crystallography Open Database"}, "ground_state": {"method": "r²SCAN+rVV10", "program": "our DFT code", "energy_above_hull_meV_per_atom": 0, "magnetic_order": "none"}, "notes_on_the_results": {"notes": ["Aligned by the mean electrostatic potential, HSE06's valence-band top lies 0.32 eV below r²SCAN+rVV10's, and its conduction-band bottom 0.12 eV above r²SCAN+rVV10's, whose gap is 1.29 eV with the supercell's settings. Unless it is said below, a deep level stays put while those edges move, so its depth changes by that edge's shift.", "The level (+1/0) is shallow: no deeper state of its electron was found by a search that began in PBEsol, and a hydrogen-like model with a calculated band mass of 0.49 free-electron masses binds it by roughly 0.019 eV.", "At a charge of +1, it has 7 S at 2.62 to 2.94 Å, where La had 7 S at 2.88 to 3.07 Å.", "Where Zr has a partly filled d or f shell, its levels are less sure, since r²SCAN misplaces such a shell. Much of the conduction-band bottom lies on La, whose 4f levels r²SCAN+rVV10 misplaces, so the defect's levels are less sure than usual. At a charge of −1 the extra electrons spread widely from each of the search's usual starting structures that settled in PBEsol, whose conduction band lies too low. So four distorted starting structures were relaxed again at a k-point where that band lies 0.50 eV higher. None gave a settled structure with those electrons localised in the gap. A DX centre isn't ruled out.", "With the Fermi level less than 1.19 eV above the valence-band top its energy is below zero, so it would form until it had pushed the Fermi level back.", "The remaining notes are on the crystal's structure and ground state.", "Learned potentials relaxed some other structures of this formula and put them higher, and DFT didn't calculate them, so one may still be lower."], "on_the_method": {"known_error": "Twenty donors' levels were 0.15 eV from measured ones on average, but the seven deeper than 0.1 eV were 0.4 off and the worst 1.4; formation energies were 0.5 eV off for Schottky and Frenkel pairs, nearly all in halides, and a like calculation of neutral oxygen vacancies was 0.8 eV off."}}, "run_times": {"this_property": ["Our DFT code, r²SCAN single point, 2 runs (20 atoms): 29 s (24 k-points) and 52 s (80 k-points) on 4 vCPUs (AMD EPYC).", "Our DFT code, r²SCAN single point with band energies (20 atoms, 24 k-points, bands at 44 k-points): 15 s on 16 vCPUs (AMD EPYC).", "Our DFT code, r²SCAN single point with band energies (20 atoms, 24 k-points, bands at 4 k-points): 21 s on 4 vCPUs (AMD EPYC).", "Our DFT code, HSE06 single point with band energies (20 atoms, 30 k-points, bands at 1 k-point): 2.1 min on 32 vCPUs (AMD EPYC).", "Our DFT code, r²SCAN single point with band energies (20 atoms, 40 k-points, bands at 4 k-points): 22 s on 4 vCPUs (AMD EPYC).", "Our DFT code, r²SCAN DFPT Γ-point phonons, permittivity and Born charges with their ground state (20 atoms, 40 k-points, further k-points of its own for the field's response): 1.7 min on 16 vCPUs (AMD EPYC).", "pydefect, finite-size charge corrections, 11 runs: 2 s each on 4 vCPUs, summing to 22 s.", "Its runs, timed or not, include those on the perfect crystal, and any on an element, but not those behind its hull of competing phases."]}}